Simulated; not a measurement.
{"formula": "Sr7Mn4O12", "space_group": "P2_1/c", "property": "magnetocrystalline anisotropy and orbital moments", "method": {"name": "r²SCAN with spin–orbit coupling, in the projected form, by second variation, without the spins' canting", "program": "dft", "known_error": "Our tests hardly cover such a crystal, and so don't give its error. r²SCAN has no unique form for spins that can tilt. On 60 random magnets with small cells, in the DFT code but with older PAW data and coarser k-meshes, the spin–orbit part in its multicollinear form, which we trust less, differed from the projected form's by a median of 21%, and had the other sign for 6."}, "notes": ["The anisotropy is for 0 K, and includes the dipolar energy. We haven't tested the orbital moments against measurements.", "The remaining notes are on the crystal's structure and ground state.", "In our tests on oxides, the gap in r²SCAN with a U missed measured ones by 0.5 eV on average, and was about as often too wide as too narrow.", "r²SCAN+U can choose the wrong magnetic order, or give one to a crystal that really has none."], "caution": "Some of these results are doubtful; see the notes after them.", "structure": {"cell": {"a": 6.957, "b": 9.649, "c": 10.038, "beta": 93.45}, "sites": [["Sr", "2a", 0, 0, 0], ["Sr", "4e", 0.1646, 0.1498, 0.2894], ["Sr", "4e", 0.3529, 0.0105, 0.6713], ["Sr", "4e", 0.5008, 0.6824, 0.4686], ["Mn", "4e", 0.07, 0.6581, 0.9344], ["Mn", "4e", 0.2631, 0.6753, 0.727], ["O", "4e", 0.0038, 0.6023, 0.738], ["O", "4e", 0.1723, 0.2293, 0.5299], ["O", "4e", 0.1792, 0.6664, 0.3295], ["O", "4e", 0.3245, 0.5772, 0.9272], ["O", "4e", 0.3362, 0.5223, 0.6239], ["O", "4e", 0.4925, 0.2429, 0.2875]], "relaxed_in": "r²SCAN+U (U = 1.7 eV on Mn)", "starting_structure": "a measured one from the Crystallography Open Database"}, "values": {"anisotropy_constant_MJ_per_m3": 0.22, "anisotropy_energy_meV_per_magnetic_atom": 0.12, "easy_axis": "[0.63 0 1]", "hard_axis": "[1 0 −0.27]", "direction_is_clear_of_the_known_error": null, "orbital_moments_μB": {"spins along [0.63 0 1]": {"Mn1": -0.003, "Mn2": -0.013}, "spins along b": {"Mn1": -0.003, "Mn2": -0.004}}}, "ground_state": {"method": "r²SCAN+U", "program": "dft", "energy_above_hull_meV_per_atom": 31, "magnetic_order": "antiferromagnetic"}, "notes_on_the_results": {"notes": ["In the calculated order, spins are opposed in all of the Mn1–Mn2 pairs at 2.55 Å and in all of the Mn1–Mn1 pairs at 3.49 Å. An element's sites are numbered as they come in the structure. The real crystal's pattern can be another.", "These values may be far off, even in sign, since it is an insulator whose Mn has 4 of one spin's d orbitals, and none of the other's, over 80% full.", "Spin–orbit coupling is added to the collinear state by second variation. In r²SCAN the spin moments within atomic spheres are Mn1 ±3.38, Mn2 ±3.01, O1 ±0.06, O2 ±0.05, O3 ±0.06, O4 ±0.05 μB. This calculation leaves out the U, so its moments and gap differ from the ground state's. Without spin–orbit coupling, and on a rough k-mesh, the gap is about 2.0 eV.", "The easiest direction comes out as [0.63 0 1]. Spins along b cost 0.115 meV per magnetic atom more, and along [1 0 −0.27], the hardest, 0.308. The barrier between the first two is K = 0.220 MJ/m³. In our tests on insulators semilocal functionals have missed by as much as this K, so which direction is easiest is in some doubt.", "In meV per magnetic atom, the energy along b less that along [0.63 0 1] is made of +0.133 from spin–orbit coupling in second variation and −0.017 from the dipolar fields between the atoms (without a sample's shape). Half the change in each element's spin–orbit energy is Sr +0.005, Mn +0.133, O −0.004. That splits what two elements cause together equally between them, and would add up to the first part if second order were exact.", "Orbital moments are means over a site's atoms, projected on orthogonalised (Löwdin) atomic orbitals, in second variation, and positive where parallel to the atom's spin.", "The dipolar part is summed over the spin density of the run without spin–orbit coupling. It leaves out each atom's field on itself, taking an atom to be all the points that lie nearest to it. With touching spheres as the atoms, it would be −0.006 meV per magnetic atom, in place of −0.017.", "In its projected form, r²SCAN sees the spin density only along the direction that is being tested, so a tilt of the spins away from that direction has no exchange field. Symmetry lets the spins cant when they lie along some of these directions. The projected form leaves out the energy of that canting, which can exceed the whole anisotropy, and reverse its sign. Second variation in the multicollinear form, which includes canting but can also give an ion a false anisotropy, above all one of spin ½, would make the whole energy along b less that along [0.63 0 1] +0.108 meV per magnetic atom, in place of +0.115.", "The finest k-mesh has 128 points, with a smearing of 0.05 eV. The directions are compared by their free energies at that smearing. The PAW data and the cutoff, of 594 eV, are the defaults of the DFT code."]}, "run_times": {"this_property": ["r²SCAN single point (46 atoms, 16 k-points, spin-polarised): 60 s on 16 vCPUs (Intel Xeon).", "NumPy and SciPy, dipolar sum over the spin density: 42 s on 16 vCPUs (Intel Xeon).", "r²SCAN single point with force-theorem magnetic anisotropy, continued from the converged state, 3 runs (46 atoms, 16 k-points, spin-polarised): from 2.9 min to 13 min (128-point k-mesh for the non-self-consistent bands) on 16 vCPUs (Intel Xeon), summing to 28 min.", "Together these used 8.0 vCPU-hours."]}}